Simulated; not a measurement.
{"material": "amorphous Al₂O₃ on monolayer MoS₂", "family": "amorphous insulators on monolayer channels", "design": {"channel": "MoS2", "host": "Al", "guest": "Al", "share": 0.4, "nitrogen": 0}, "what": "one periodic stack of amorphous Al₂O₃ and monolayer MoS₂, with two interfaces", "formula": "Al54Mo12H8O85S24", "method": "A stack is periodic, with one perfect trigonal prismatic sheet of 12 formula units between the two faces of a film of the insulator. The film was melted and quenched alone by the learned potential PET-MAD, with every mass set to 25 u, and four hydrogens on each face, which extra anions balance (two H₂O in an oxide). Restraints kept it within 21 Å, the anions apart, and each hydrogen on an anion near its face. That potential, with D3's dispersion, laid the sheet on the film and set the stack's height. Then r²SCAN+rVV10 relaxed its atoms for up to about eight steps at Γ, and r²SCAN at one other k-point lined up the sheet and the film's middle by the potentials at their atoms. The insulator's edges are medians over 6 cells of the glass alone, which PET-MAD quenched and r²SCAN relaxed. They are from PBE0 with 1/ε∞ of exact exchange, in one snapshot of PET-MAD's zero-point and 300 K vibrations. The sheet is cut from the 2H crystal, as r²SCAN+rVV10 relaxes that. Its edges are the free sheet's in HSE06, each moved as spin–orbit coupling moves r²SCAN's. The code is our DFT code, but for the crystal, the spin–orbit shifts and the glass's ε∞, which are VASP's.", "check_against_measurements": {"summary": "This method failed its check, against 20 barriers for holes by photoemission on MoS₂ and WS₂ of one or more layers. A change of insulator was 1.31 eV off (root mean square), where 0.5 was allowed and predicting no change gives 1.28. The values were 1.0 eV off, and the worst, one each of TiO₂ and ZnO, 2.5 eV. Three changes of channel on silica were 0.95 eV off, against 0.57. Six conduction edges by internal photoemission were from 0.4 eV too low to 1.4 eV too high. These figures are from before hydrogen was tethered to the anions in the melt. The channel's gap, which the barrier for electrons subtracts, is unchecked, as are the density, the permittivity and the bonds.", "properties": {}}, "caveats": ["The barriers rest on the dipoles of the film's faces, which the potential and the assumed amount of hydrogen set, and the standard errors leave that out. The potential feels no long-range field, and nothing keeps a film unpolarised. So a stack's barriers are for the film's middle, between faces whose own can differ by 2 eV. An insulator that is grown on a sheet may meet it quite differently, and its screening of the sheet's gap isn't included.", "A stack has a gap if r²SCAN gives it over 0.3 eV at its one k-point. The others are averaged in, and the mean is unsound if they are the majority.", "By our own rule, a cell is partly crystallised if its cations' strongest Bragg peak is over half a perfect crystal's. Glassy ones have 0.15 to 0.4 of it, and some lie between.", "The hybrid's gaps of these glasses can miss those of real films by about 2 eV either way. Silica's is 9.9 eV against a measured 8.9 (Afanas'ev and Stesmans, 2000).", "The quick quench leaves defects in some films, such as molecules of water, or silicon with under four anions."], "against_photoemission": "In this design's mean, the insulator's conduction edge over the channel's valence edge is 0.23 eV above one group's measured value, and the barrier for holes is 0.39 eV below one group's measured value. In this design's estimate for four sheets, against channels of more than one layer, the barrier for holes is 0.30 eV above the median of 2 series of measurements (whose values span 0.0 eV).", "this_stack": {"electron_barrier_ev": 2.583, "hole_barrier_ev": 2.578, "r2scan_gap_at_one_k_point_ev": 2.116}, "mean_of_all_stacks": {"electron_barrier_ev": 2.238, "hole_barrier_ev": 2.924, "percent_with_a_gap": 100.0}, "partly_crystallised": false, "strongest_bragg_peak_of_the_cations": 0.267, "closest_pair_across_without_hydrogen": {"atoms": "S–O", "angstrom": 3.03}, "hydrogens_on_no_anion": 0, "quench_ps": 14.4, "structure_from_learned_potential": {"lattice_angstrom": [[11.0, 0.0, 0.0], [-5.5, 9.526, 0.0], [0.0, 0.0, 25.027]], "sites_fractional": [["Mo", 0.1765, 0.6625, 0.058], ["S", 0.8451, 0.3295, 0.9962], ["S", 0.8435, 0.3284, 0.1199], ["Mo", 0.3432, 0.9948, 0.0577], ["S", 0.0098, 0.6619, 0.9958], ["S", 0.0098, 0.6626, 0.12], ["Mo", 0.1775, 0.1619, 0.0577], ["S", 0.8443, 0.829, 0.9952], ["S", 0.8422, 0.8276, 0.1195], ["Mo", 0.3441, 0.4966, 0.057], ["S", 0.0107, 0.162, 0.9962], ["S", 0.0099, 0.1616, 0.1199], ["Mo", 0.5094, 0.8283, 0.0575], ["S", 0.176, 0.496, 0.9956], ["S", 0.1779, 0.4966, 0.1199], ["Mo", 0.5105, 0.3285, 0.0566], ["S", 0.1767, 0.9949, 0.9957], ["S", 0.1769, 0.9953, 0.1198], ["Mo", 0.6766, 0.6627, 0.0567], ["S", 0.3432, 0.3288, 0.9949], ["S", 0.3461, 0.3307, 0.1186], ["Mo", 0.8429, 0.9941, 0.0577], ["S", 0.51, 0.6629, 0.9948], ["S", 0.5105, 0.6626, 0.1193], ["Mo", 0.6768, 0.1617, 0.0576], ["S", 0.342, 0.8279, 0.9959], ["S", 0.3437, 0.8292, 0.1199], ["Mo", 0.8437, 0.4956, 0.0577], ["S", 0.5094, 0.1603, 0.9953], ["S", 0.5103, 0.1627, 0.1194], ["Mo", 0.0096, 0.8284, 0.0577], ["S", 0.6777, 0.4956, 0.9948], ["S", 0.6754, 0.4966, 0.1185], ["Mo", 0.0108, 0.3291, 0.0581], ["S", 0.6769, 0.9952, 0.9953], ["S", 0.676, 0.9949, 0.1197], ["Al", 0.8739, 0.1699, 0.6456], ["O", 0.8511, 0.0997, 0.3935], ["O", 0.9707, 0.5639, 0.3973], ["O", 0.9097, 0.6115, 0.492], ["O", 0.0623, 0.3868, 0.3919], ["Al", 0.6156, 0.8335, 0.7951], ["Al", 0.4395, 0.2476, 0.5319], ["Al", 0.7146, 0.5801, 0.4736], ["Al", 0.8772, 0.4248, 0.7725], ["Al", 0.7199, 0.6609, 0.8047], ["Al", 0.6707, 0.2598, 0.449], ["O", 0.0024, 0.3277, 0.2787], ["O", 0.9894, 0.8536, 0.7081], ["Al", 0.9093, 0.9578, 0.7281], ["O", 0.0479, 0.171, 0.3293], ["O", 0.5617, 0.2514, 0.3099], ["O", 0.4687, 0.8157, 0.668], ["Al", 0.6835, 0.7988, 0.5173], ["O", 0.2115, 0.6125, 0.8354], ["O", 0.8168, 0.8687, 0.3324], ["Al", 0.6524, 0.8805, 0.3165], ["O", 0.3295, 0.6719, 0.3899], ["O", 0.4605, 0.7921, 0.7606], ["O", 0.2244, 0.5429, 0.7255], ["O", 0.323, 0.049, 0.5447], ["Al", 0.9143, 0.6806, 0.5559], ["O", 0.0787, 0.5484, 0.5908], ["O", 0.3451, 0.5451, 0.6418], ["Al", 0.6377, 0.4053, 0.2745], ["O", 0.6843, 0.0482, 0.3041], ["O", 0.01, 0.3453, 0.6553], ["O", 0.2522, 0.3847, 0.8042], ["O", 0.4875, 0.089, 0.7235], ["O", 0.9938, 0.6158, 0.7727], ["O", 0.3057, 0.4953, 0.539], ["O", 0.0268, 0.6443, 0.6697], ["Al", 0.1134, 0.1015, 0.4791], ["O", 0.2208, 0.0722, 0.6396], ["O", 0.5635, 0.6669, 0.8252], ["O", 0.8326, 0.1808, 0.5736], ["Al", 0.1614, 0.9911, 0.5758], ["O", 0.8265, 0.6976, 0.4138], ["O", 0.4529, 0.8872, 0.8712], ["Al", 0.6447, 0.2517, 0.7074], ["Al", 0.7447, 0.6895, 0.353], ["O", 0.7568, 0.5511, 0.319], ["Al", 0.6491, 0.4459, 0.5883], ["O", 0.7047, 0.0248, 0.8141], ["O", 0.4256, 0.8675, 0.4732], ["Al", 0.1492, 0.2993, 0.2822], ["Al", 0.2814, 0.7889, 0.8343], ["O", 0.7606, 0.8385, 0.7643], ["O", 0.1296, 0.7767, 0.871], ["Al", 0.2079, 0.2213, 0.7635], ["Al", 0.8854, 0.1715, 0.5068], ["Al", 0.4352, 0.9953, 0.5163], ["Al", 0.9981, 0.4564, 0.4437], ["O", 0.536, 0.1743, 0.4937], ["O", 0.6091, 0.4691, 0.8273], ["Al", 0.6804, 0.9985, 0.4234], ["O", 0.0475, 0.0163, 0.5383], ["O", 0.7503, 0.6029, 0.7349], ["O", 0.2403, 0.2721, 0.2328], ["O", 0.2604, 0.863, 0.6753], ["Al", 0.9502, 0.0201, 0.37], ["Al", 0.5985, 0.5128, 0.6959], ["O", 0.8122, 0.3171, 0.348], ["Al", 0.6588, 0.3372, 0.8397], ["Al", 0.3487, 0.2514, 0.6548], ["Al", 0.9615, 0.6442, 0.8409], ["O", 0.0674, 0.2454, 0.4884], ["O", 0.5266, 0.3274, 0.6864], ["Al", 0.386, 0.1088, 0.7793], ["Al", 0.5882, 0.0658, 0.8508], ["Al", 0.8038, 0.4666, 0.3685], ["O", 0.5474, 0.7415, 0.275], ["O", 0.6986, 0.2184, 0.888], ["O", 0.8233, 0.4141, 0.6983], ["O", 0.8852, 0.0355, 0.6723], ["Al", 0.9303, 0.671, 0.7189], ["Al", 0.9403, 0.475, 0.6413], ["O", 0.5981, 0.8446, 0.387], ["O", 0.6926, 0.4203, 0.4259], ["O", 0.4825, 0.5464, 0.7325], ["Al", 0.9327, 0.251, 0.348], ["O", 0.7471, 0.4071, 0.2247], ["O", 0.5503, 0.7322, 0.5679], ["Al", 0.408, 0.9016, 0.7204], ["O", 0.2978, 0.2377, 0.488], ["O", 0.2197, 0.0645, 0.7478], ["Al", 0.9035, 0.1619, 0.8103], ["Al", 0.2111, 0.5866, 0.5452], ["O", 0.6175, 0.1146, 0.4048], ["O", 0.304, 0.7563, 0.5754], ["Al", 0.4102, 0.6536, 0.7077], ["Al", 0.2391, 0.4897, 0.3776], ["O", 0.6041, 0.6739, 0.4648], ["O", 0.8731, 0.7342, 0.8405], ["Al", 0.447, 0.5314, 0.5888], ["O", 0.5882, 0.265, 0.5884], ["O", 0.285, 0.4588, 0.3125], ["Al", 0.4697, 0.5712, 0.2955], ["O", 0.8487, 0.4623, 0.8461], ["O", 0.9314, 0.1832, 0.8787], ["Al", 0.165, 0.4787, 0.7917], ["Al", 0.4479, 0.4593, 0.8016], ["O", 0.5066, 0.454, 0.2574], ["O", 0.2326, 0.2896, 0.694], ["O", 0.3895, 0.3329, 0.5906], ["Al", 0.2597, 0.375, 0.4858], ["O", 0.9804, 0.3424, 0.7836], ["Al", 0.2735, 0.7515, 0.4389], ["O", 0.4918, 0.1504, 0.838], ["Al", 0.4772, 0.8242, 0.599], ["O", 0.156, 0.5801, 0.4779], ["Al", 0.6615, 0.1585, 0.5935], ["O", 0.0098, 0.1101, 0.773], ["O", 0.6042, 0.5554, 0.627], ["O", 0.5429, 0.9922, 0.5705], ["Al", 0.4928, 0.6625, 0.4119], ["O", 0.7911, 0.7279, 0.5333], ["O", 0.8309, 0.5243, 0.5965], ["O", 0.8478, 0.2991, 0.4721], ["O", 0.0435, 0.0058, 0.4216], ["O", 0.167, 0.8228, 0.4335], ["O", 0.7001, 0.286, 0.7765], ["O", 0.0769, 0.8062, 0.5844], ["O", 0.5896, 0.4475, 0.5216], ["O", 0.7479, 0.9846, 0.4896], ["O", 0.7108, 0.1658, 0.6607], ["O", 0.3178, 0.9106, 0.7839], ["O", 0.3863, 0.2765, 0.7843], ["O", 0.3394, 0.4712, 0.4279], ["Al", 0.1873, 0.417, 0.6743], ["O", 0.5581, 0.5994, 0.3582], ["Al", 0.1712, 0.9532, 0.6941], ["Al", 0.1647, 0.7328, 0.6229], ["Al", 0.6422, 0.1637, 0.3339], ["Al", 0.99, 0.7149, 0.4337], ["H", 0.8017, 0.4917, 0.2047], ["H", 0.9653, 0.3742, 0.2574], ["H", 0.2032, 0.1939, 0.2088], ["H", 0.4179, 0.3762, 0.2423], ["H", 0.4658, 0.839, 0.901], ["H", 0.7958, 0.2438, 0.8944], ["H", 0.1192, 0.8569, 0.8787], ["H", 0.0259, 0.242, 0.8909]]}, "structure_after_r2scan": {"lattice_angstrom": [[11.0, 0.0, 0.0], [-5.5, 9.526, 0.0], [0.0, 0.0, 25.027]], "sites_fractional": [["Mo", 0.1866, 0.6587, 0.0552], ["S", 0.856, 0.327, 0.9931], ["S", 0.8542, 0.326, 0.1173], ["Mo", 0.354, 0.993, 0.0551], ["S", 0.0201, 0.6587, 0.9926], ["S", 0.0197, 0.6594, 0.1174], ["Mo", 0.1882, 0.1599, 0.0547], ["S", 0.8553, 0.8275, 0.9913], ["S", 0.8527, 0.8255, 0.1164], ["Mo", 0.3546, 0.4937, 0.054], ["S", 0.0223, 0.1602, 0.9928], ["S", 0.0206, 0.1586, 0.1172], ["Mo", 0.5208, 0.8264, 0.0545], ["S", 0.1866, 0.4928, 0.9922], ["S", 0.1888, 0.4929, 0.1174], ["Mo", 0.5213, 0.3262, 0.0537], ["S", 0.1878, 0.993, 0.9923], ["S", 0.1871, 0.9929, 0.1173], ["Mo", 0.6874, 0.6604, 0.0532], ["S", 0.3539, 0.3262, 0.9915], ["S", 0.3568, 0.3279, 0.1158], ["Mo", 0.8541, 0.9929, 0.0543], ["S", 0.5202, 0.6605, 0.9912], ["S", 0.5217, 0.6599, 0.1164], ["Mo", 0.6876, 0.1597, 0.0546], ["S", 0.3521, 0.8251, 0.9931], ["S", 0.3545, 0.8261, 0.1173], ["Mo", 0.8538, 0.4927, 0.0547], ["S", 0.5198, 0.1578, 0.9924], ["S", 0.5214, 0.1609, 0.1171], ["Mo", 0.0203, 0.8262, 0.0546], ["S", 0.6884, 0.4927, 0.9911], ["S", 0.6861, 0.4945, 0.1156], ["Mo", 0.0216, 0.3264, 0.0552], ["S", 0.6874, 0.9935, 0.9918], ["S", 0.6875, 0.9928, 0.1169], ["Al", 0.8711, 0.1716, 0.6469], ["O", 0.8517, 0.0984, 0.3921], ["O", 0.9656, 0.5559, 0.3996], ["O", 0.9018, 0.6083, 0.4947], ["O", 0.0617, 0.3828, 0.3908], ["Al", 0.6136, 0.8377, 0.7962], ["Al", 0.4376, 0.2471, 0.5324], ["Al", 0.7123, 0.5801, 0.4756], ["Al", 0.8738, 0.4271, 0.7738], ["Al", 0.7168, 0.6655, 0.8062], ["Al", 0.6668, 0.2564, 0.4499], ["O", 0.0036, 0.3272, 0.2778], ["O", 0.9861, 0.8556, 0.7092], ["Al", 0.9068, 0.9598, 0.7298], ["O", 0.0464, 0.1669, 0.3271], ["O", 0.5611, 0.2489, 0.3092], ["O", 0.4657, 0.8178, 0.6686], ["Al", 0.68, 0.7991, 0.5183], ["O", 0.2113, 0.6151, 0.8373], ["O", 0.8156, 0.8654, 0.3328], ["Al", 0.6512, 0.8778, 0.3169], ["O", 0.3268, 0.6705, 0.3899], ["O", 0.4589, 0.7956, 0.7614], ["O", 0.2223, 0.5447, 0.7272], ["O", 0.3177, 0.0478, 0.5453], ["Al", 0.9073, 0.6791, 0.5583], ["O", 0.0712, 0.5485, 0.5909], ["O", 0.3413, 0.5468, 0.6433], ["Al", 0.6374, 0.4041, 0.2747], ["O", 0.6816, 0.0447, 0.3041], ["O", 0.0069, 0.3475, 0.6566], ["O", 0.2494, 0.3861, 0.8057], ["O", 0.4844, 0.0916, 0.724], ["O", 0.9915, 0.6186, 0.774], ["O", 0.3026, 0.4964, 0.5404], ["O", 0.0233, 0.6451, 0.671], ["Al", 0.1125, 0.1038, 0.4797], ["O", 0.2182, 0.0742, 0.6405], ["O", 0.5613, 0.6723, 0.8271], ["O", 0.8293, 0.1791, 0.5749], ["Al", 0.1566, 0.9919, 0.5768], ["O", 0.8241, 0.6943, 0.4151], ["O", 0.4518, 0.8919, 0.8711], ["Al", 0.6424, 0.2541, 0.7083], ["Al", 0.7439, 0.687, 0.3542], ["O", 0.755, 0.5481, 0.32], ["Al", 0.6398, 0.4428, 0.5907], ["O", 0.7037, 0.0289, 0.8152], ["O", 0.4178, 0.8623, 0.475], ["Al", 0.1499, 0.2983, 0.2815], ["Al", 0.2794, 0.7915, 0.8349], ["O", 0.758, 0.8408, 0.7658], ["O", 0.1279, 0.7799, 0.8709], ["Al", 0.2055, 0.2235, 0.7647], ["Al", 0.8836, 0.1696, 0.5085], ["Al", 0.4291, 0.9931, 0.5167], ["Al", 0.9966, 0.4469, 0.4435], ["O", 0.5302, 0.1711, 0.4935], ["O", 0.6051, 0.4726, 0.8287], ["Al", 0.6835, 0.9997, 0.4228], ["O", 0.0452, 0.0218, 0.5395], ["O", 0.7481, 0.6053, 0.7365], ["O", 0.2404, 0.2752, 0.2306], ["O", 0.257, 0.8648, 0.676], ["Al", 0.9509, 0.0189, 0.3695], ["Al", 0.5969, 0.5166, 0.6971], ["O", 0.8115, 0.3143, 0.3473], ["Al", 0.6541, 0.3402, 0.8404], ["Al", 0.3461, 0.2533, 0.6557], ["Al", 0.958, 0.6474, 0.8418], ["O", 0.0659, 0.2483, 0.489], ["O", 0.5263, 0.3313, 0.6861], ["Al", 0.3825, 0.1105, 0.7799], ["Al", 0.5863, 0.0705, 0.851], ["Al", 0.8003, 0.4616, 0.3694], ["O", 0.5449, 0.7389, 0.2757], ["O", 0.6941, 0.2217, 0.8894], ["O", 0.8206, 0.4154, 0.7002], ["O", 0.8835, 0.038, 0.674], ["Al", 0.9277, 0.6733, 0.72], ["Al", 0.9353, 0.4759, 0.6424], ["O", 0.597, 0.8439, 0.3875], ["O", 0.6882, 0.4154, 0.4261], ["O", 0.4807, 0.55, 0.7338], ["Al", 0.9323, 0.2486, 0.3464], ["O", 0.7463, 0.407, 0.2244], ["O", 0.5462, 0.733, 0.5688], ["Al", 0.4049, 0.9037, 0.7209], ["O", 0.2965, 0.2396, 0.489], ["O", 0.2153, 0.0654, 0.749], ["Al", 0.9018, 0.1657, 0.8117], ["Al", 0.2051, 0.5853, 0.5462], ["O", 0.6172, 0.113, 0.4049], ["O", 0.2982, 0.7547, 0.5769], ["Al", 0.4077, 0.6562, 0.7086], ["Al", 0.2387, 0.4882, 0.3777], ["O", 0.6018, 0.6738, 0.466], ["O", 0.87, 0.7374, 0.8422], ["Al", 0.4434, 0.534, 0.5904], ["O", 0.5821, 0.2622, 0.5884], ["O", 0.2848, 0.4567, 0.3128], ["Al", 0.469, 0.569, 0.2962], ["O", 0.8443, 0.4651, 0.8467], ["O", 0.9279, 0.191, 0.88], ["Al", 0.1631, 0.4812, 0.7934], ["Al", 0.4445, 0.4614, 0.8024], ["O", 0.5068, 0.4533, 0.2577], ["O", 0.2302, 0.2917, 0.695], ["O", 0.3893, 0.3356, 0.5917], ["Al", 0.2588, 0.3773, 0.4869], ["O", 0.9786, 0.3459, 0.7851], ["Al", 0.2692, 0.7478, 0.4393], ["O", 0.4874, 0.1529, 0.8389], ["Al", 0.4721, 0.8244, 0.5995], ["O", 0.1513, 0.5748, 0.4783], ["Al", 0.6575, 0.1579, 0.5942], ["O", 0.0073, 0.1123, 0.7748], ["O", 0.5999, 0.5586, 0.6284], ["O", 0.5381, 0.992, 0.5709], ["Al", 0.4915, 0.6626, 0.4127], ["O", 0.7876, 0.7296, 0.5349], ["O", 0.8226, 0.5232, 0.5992], ["O", 0.8442, 0.2942, 0.4725], ["O", 0.0445, 0.01, 0.422], ["O", 0.1606, 0.8166, 0.4339], ["O", 0.6964, 0.2868, 0.7779], ["O", 0.0709, 0.8069, 0.5858], ["O", 0.5875, 0.4467, 0.5227], ["O", 0.7465, 0.985, 0.4897], ["O", 0.708, 0.1681, 0.6614], ["O", 0.3148, 0.9122, 0.7843], ["O", 0.3851, 0.2795, 0.784], ["O", 0.3387, 0.4722, 0.4288], ["Al", 0.1841, 0.4188, 0.6759], ["O", 0.5569, 0.5983, 0.359], ["Al", 0.168, 0.9549, 0.695], ["Al", 0.1598, 0.7336, 0.6239], ["Al", 0.6409, 0.1611, 0.3337], ["Al", 0.9846, 0.706, 0.436], ["H", 0.8011, 0.4917, 0.2045], ["H", 0.9706, 0.3796, 0.2578], ["H", 0.2023, 0.1972, 0.2064], ["H", 0.4184, 0.3774, 0.2418], ["H", 0.4678, 0.8417, 0.8994], ["H", 0.7923, 0.2487, 0.8946], ["H", 0.1185, 0.861, 0.8785], ["H", 0.0206, 0.2573, 0.8923]]}, "definitions": "The barrier for holes is the channel's valence edge less the insulator's, and that for electrons is the insulator's conduction edge less the channel's. By our own rule, the glass's valence edge passes over one filled level for every 20 anions, which in oxides usually puts it 0.2 to 0.7 eV under the highest, and with nitrogen can put it further. Its conduction edge passes over up to as many empty levels that are spread over fewer than ten atoms.", "run_times": ["r²SCAN and HSE06 on the channel in our DFT code, 2 runs (3 to 12 atoms): 8 to 30 s each on 16 vCPUs (AMD EPYC, Intel Xeon).", "melt, quench and vibrations of the glass with PET-MAD, 6 runs (125 atoms): 1,840 to 2,189 s each on 4 vCPUs (Intel Xeon).", "r²SCAN relaxation of the glass in our DFT code, 6 runs (125 atoms): 111 to 282 s each on 16 vCPUs (AMD EPYC, Intel Xeon).", "levels of the glass in our DFT code, once with HSE06 and twice with dielectric-dependent PBE0, 6 runs (125 atoms): 141 to 354 s each on 16 vCPUs (AMD EPYC, Intel Xeon).", "melt and quench of the film with PET-MAD, 16 runs (147 atoms): 1,291 to 2,036 s each on 4 vCPUs (AMD EPYC, Intel Xeon).", "relaxation of the sheet on the film with PET-MAD and D3, 16 runs (183 atoms): 588 to 956 s each on 4 vCPUs (AMD EPYC).", "r²SCAN+rVV10 relaxation of the stack in our DFT code, 16 runs (183 atoms): 47 to 216 s each on 16 vCPUs (AMD EPYC, Intel Xeon)."]}